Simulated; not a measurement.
{"formula": "Ge2MoO6", "space_group": "C2/c", "property": "Bader charges", "method": {"name": "r²SCAN+U (U = 2.7 eV on Mo), with Bader's analysis of the density", "program": "our DFT code", "known_error": "In our tests on over 100 crystals, our DFT code's and VASP's mean charges of an element differed by 0.01 e in the median, and by about 0.3 e at most, in perchlorates, where our DFT code's match a calculation with all the electrons."}, "notes": ["Sites are numbered by element in the order of the structure's list, and are given only where an element's atoms differ by 0.05 e or more.", "A Bader charge is not an oxidation state: in a salt it's usually smaller, and in an alloy it also counts how the atoms share the space.", "Our own script averages the atoms' charges, and gives any maximum of the density on a bond between two like atoms of a non-metal or metalloid to those atoms.", "The remaining notes are on the crystal's structure and ground state.", "The gap in r²SCAN+U may be too narrow, but a U on Mo or W can also open a gap in a crystal that is really a metal.", "r²SCAN+U can choose the wrong magnetic order, or give one to a crystal that really has none."], "caution": "The crystal's structure or ground state is in some doubt; see the notes after the results.", "values": {"mean_charges_e": {"Ge": 2.56, "Mo": 2.43, "O": -1.26}, "charges_of_unlike_sites_e": {"O1": -1.26, "O2": -1.29, "O3": -1.23}, "mean_basin_volumes_Å3": {"Ge": 7.5, "Mo": 10.8, "O": 15.3}}, "structure": {"cell": {"a": 9.91, "b": 9.035, "c": 5.649, "beta": 109.71}, "sites": [["Ge", "8f", 0.1961, 0.0879, 0.2373], ["Mo", "4e", 0, 0.4077, 0.25], ["O", "8f", 0.1138, 0.4272, 0.6428], ["O", "8f", 0.1308, 0.0087, 0.4571], ["O", "8f", 0.1357, 0.2683, 0.1957]], "relaxed_in": "r²SCAN+U (U = 2.7 eV on Mo)", "starting_structure": "a calculated one from the Alexandria database"}, "ground_state": {"method": "r²SCAN+U", "program": "our DFT code", "energy_above_hull_meV_per_atom": 109, "magnetic_order": "ferromagnetic"}, "notes_on_the_results": {"notes": ["The remaining notes are on the crystal's structure and ground state.", "A U works against bonds between atoms of Mo or W, and favours moments in their place: in our tests with r²SCAN, it removed the pairs of MoO₂'s measured structure, and took the real La₂Mo₂O₇ from 9 to 67 meV per atom above the hull. Here such atoms have moments and lie near enough to bond, so those moments, the structure and any gap may be false, and the crystal may seem more stable than it is."]}, "run_times": {"this_property": ["Our DFT code, r²SCAN+U single point with Bader charges (18 atoms, 192 k-points, spin-polarised): 25 s on 16 vCPUs (AMD EPYC)."]}}